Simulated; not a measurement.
{"formula": "CaSe2O5", "space_group": "Pbcn", "property": "elastic stiffness", "method": {"name": "r²SCAN, from the stresses under strains of about 1% with the atoms relaxed, at 0 K", "program": "dft", "known_error": "In our tests of r²SCAN on semiconductors and insulators without moments, the bulk modulus was typically 6% from the measured one (167 crystals), and the shear modulus 4%, mostly too high (57)."}, "notes": ["The constants are the independent ones, in Voigt's notation, with x along a and y in the plane of a and b.", "The first three moduli are a polycrystal's, as Hill's means of Reuss's and Voigt's bounds, and they give the sound speeds and the Debye temperature. The hydrostatic bulk modulus is a single crystal's, in the limit of zero pressure. The minimum conductivity is Cahill's estimate of what vibrations alone would carry in the same solid fully disordered, at high temperature, and isn't the crystal's.", "An elastically stable crystal can still have unstable vibrations.", "The remaining notes are on the crystal's structure and ground state.", "The gap in r²SCAN is typically 20 to 30% too narrow, by our tests."], "caution": "The crystal's structure or ground state is in some doubt; see the notes after the results.", "structure": {"cell": {"a": 6.875, "b": 11.176, "c": 6.808}, "sites": [["Ca", "4c", 0, 0.0576, 0.25], ["Se", "8d", 0.1239, 0.3429, 0.0502], ["O", "4c", 0, 0.4242, 0.25], ["O", "8d", 0.1754, 0.0708, 0.5452], ["O", "8d", 0.1968, 0.2197, 0.1639]], "relaxed_in": "r²SCAN", "starting_structure": "a calculated one from the Alexandria database"}, "values": {"bulk_modulus_GPa": 45.1, "shear_modulus_GPa": 19.8, "young_modulus_GPa": 51.8, "poisson_ratio": 0.31, "elastically_stable": true, "elastic_constants_GPa": {"C11": 67.7, "C12": 26.7, "C13": 44.8, "C22": 76.7, "C23": 28.8, "C33": 61.1, "C44": 15.2, "C55": 40.7, "C66": 19.2}, "density_g_per_cm3": 3.53, "hydrostatic_bulk_modulus_GPa": 45.0, "bulk_modulus_bounds_GPa": [45.0, 45.1], "shear_modulus_bounds_GPa": [17.5, 22.0], "universal_anisotropy_index": 1.3, "bulk_over_shear_modulus": 2.28, "young_moduli_along_x_y_z_GPa": [34.4, 62.2, 29.6], "linear_compressibilities_along_x_y_z_per_TPa": [6.4, 7.81, 7.99], "longitudinal_sound_speed_km_per_s": 4.5, "transverse_sound_speed_km_per_s": 2.37, "mean_sound_speed_km_per_s": 2.65, "debye_temperature_K": 310, "minimum_lattice_thermal_conductivity_W_per_m_K": 0.8}, "ground_state": {"method": "r²SCAN", "program": "dft", "energy_above_hull_meV_per_atom": 13, "magnetic_order": "none"}, "notes_on_the_results": {"notes": ["The remaining notes are on the crystal's structure and ground state.", "The crystal lies 13 meV per atom above another structure of this formula, a measured one (COD 2106897) in space group Pbca."]}, "run_times": {"this_property": ["r²SCAN relaxation in a fixed cell for the elastic constants, 7 runs (32 atoms, 36 k-points): from 17 s to 81 s (both of those: 7 steps) on 16 vCPUs, summing to 4.5 min."]}}